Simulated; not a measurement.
{"formula": "LiBiSnCl6", "space_group": "P-31c", "property": "orbital make-up of the electronic states", "method": {"name": "r²SCAN+rVV10, with Löwdin's projections of the states", "program": "our DFT code", "known_error": "In our tests on 61 crystals, our DFT code and VASP agreed within 0.05 eV on a centre and 1 point on a share nine times in ten, but another choice of orbitals often changes a share by 10 to 60% of itself, and typically moves a centre by 0.1 eV, or by 0.3 for an early metal's d and 0.7 for a metal's p."}, "notes": ["Our DFT code projects the states on free atoms' orbitals, made orthogonal by Löwdin's method, and our own script averages over energy, so counts and shares are approximate.", "A shell's centre is the mean energy of the middle 80% of its filled states, over all its element's atoms, and its marks are the means around their 10% and 90% points. Its count includes its share of the bonds, so a formally empty shell has one too.", "Energies are from the valence-band top, and states are counted down to −17 eV. A shell may have gaps between its marks, so its centre is a mean and needn't be a level. Weight in a distant band can pull a mark far out, and the centre too.", "The shares of the highest filled and the lowest empty state are means over any states that are degenerate with them. Those within 0.3 eV can differ, since a flatter band nearby can outweigh that state.", "The rest of the states lies in shells that aren't named, such as most elements' outer s, or in no orbital, as between the atoms. Most metals' empty p shells aren't projected on, so their neighbours' counts and shares take in part of that weight.", "These states are calculated without spin–orbit coupling, which would split Bi 6p and Sn 5p.", "The remaining notes are on the crystal's structure and ground state.", "Without spin–orbit coupling, the gap in r²SCAN+rVV10 of a compound of Pb, Bi or Po can be far wider than the real one, as it is in PbTe and Bi₂Te₃.", "With spin–orbit coupling a gap in r²SCAN+rVV10 is usually too narrow, so it needn't be nearer the real one than the gap without."], "structure": {"cell": {"a": 6.694, "c": 12.317}, "sites": [["Li", "2c", "1/3", "2/3", 0.25], ["Bi", "2d", "2/3", "1/3", 0.25], ["Sn", "2b", 0, 0, 0], ["Cl", "12i", 0.0176, 0.3603, 0.1284]], "relaxed_in": "r²SCAN+rVV10", "starting_structure": "a calculated one from the Alexandria database"}, "values": {"filled_shells": {"Bi 6s": {"electrons_per_atom": 2.0, "centre_eV": -9.72, "lower_mark_eV": -13.6, "upper_mark_eV": -2.2}, "Bi 6p": {"electrons_per_atom": 1.8, "centre_eV": null, "lower_mark_eV": null, "upper_mark_eV": -3.1}, "Sn 5s": {"electrons_per_atom": 1.9, "centre_eV": -4.67, "lower_mark_eV": -7.5, "upper_mark_eV": -0.4}, "Sn 5p": {"electrons_per_atom": 1.3, "centre_eV": null, "lower_mark_eV": null, "upper_mark_eV": -2.7}, "Cl 3p": {"electrons_per_atom": 5.5, "centre_eV": -2.7, "lower_mark_eV": -4.4, "upper_mark_eV": -1.5}}, "shares_within_0.3_eV_of_the_valence_band_top_percent": {"Cl 3p": 65, "Sn 5s": 25, "Bi 6s": 6, "Bi 6p": 1, "the rest": 2}, "shares_within_0.3_eV_of_the_conduction_band_bottom_percent": {"Bi 6p": 41, "Sn 5p": 33, "Cl 3p": 13, "the rest": 12}, "shares_of_the_highest_filled_state_percent": {"Cl 3p": 67, "Sn 5s": 22, "Bi 6s": 9, "the rest": 2}, "shares_of_the_lowest_empty_state_percent": {"Bi 6p": 41, "Sn 5p": 37, "Cl 3p": 11, "the rest": 11}}, "ground_state": {"method": "r²SCAN+rVV10", "program": "our DFT code", "energy_above_hull_meV_per_atom": 27, "magnetic_order": "none"}, "notes_on_the_results": {"notes": ["Part of Bi 6p lies far down, among the s bands, which pull its lower mark down to −15.0 eV, and can pull its centre too, which comes out at −5.53 eV, so neither is given as a value.", "Part of Sn 5p lies far down, among the s bands, which pull its lower mark down to −15.1 eV, and can pull its centre too, which comes out at −5.32 eV, so neither is given as a value."]}, "run_times": {"this_property": ["Our DFT code, r²SCAN+rVV10 single point with density of states (18 atoms, 75 k-points, 500-point k-mesh for the density of states): 28 s on 16 vCPUs (Intel Xeon)."]}}